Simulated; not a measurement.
{"formula": "Sc3CuGa3", "space_group": "C2/m", "property": "relaxed structure and formation energy", "method": {"name": "r²SCAN", "program": "dft", "known_error": "On alloys and other crystals with few anions or none in our tests, it missed measured formation enthalpies by 0.05 eV per atom and volumes by 1.5% on average. Its competing phases and elements may have used any of our builds. Put on one zero, their energies agreed within 0.13 meV per atom in nine of ten, but about one magnetic run in fifty ended in another state."}, "notes": ["A learned potential took the relaxation's first steps, and DFT finished it. No distortion of lower symmetry was looked for, except any that an order of spins or orbitals brings, so the crystal may be unstable against one.", "The hull is built from a list of measured and predicted phases of these elements, in the same method. Most of those were relaxed by a learned potential and then loosely by DFT, which in a few left the potential's cell as it was.", "In our tests the cohesive energies of 22 transition metals missed by 0.4 eV per atom on average, and a compound carries its elements' errors in proportion.", "The states at the Fermi level are averaged over about 0.1 eV.", "A label such as Sc1 counts that element's sites, in the structure's order.", "The formation energy is relative to hcp Sc (ferromagnetic in r²SCAN, unlike the real metal; the moments lower that metal by about 40 meV per Sc atom), fcc Cu and α-Ga.", "Our list of phases has no other structure of this formula, so none was compared."], "values": {"formation_energy_eV_per_atom": -0.619, "energy_above_hull_meV_per_atom": 11, "cohesive_energy_eV_per_atom": 4.12, "band_gap_eV": 0.0, "states_at_fermi_level_per_eV_per_atom": 0.63, "unenhanced_sommerfeld_coefficient_mJ_per_K2_per_mol_of_atoms": 1.5, "density_g_per_cm3": 5.25, "volume_Å3_per_atom": 18.43, "magnetic_order": "none", "dimensions_of_bonding": 3, "is_polar": false, "nearest_neighbours_Å": {"Cu–Ga": 2.39, "Ga–Ga": 2.5, "Sc–Ga": 2.83}, "neighbours": {"Sc1": "7 Ga at 2.84 to 3.10 Å, 4 Cu (2 at 2.90, 1 at 2.96 and 1 at 3.05 Å) and 4 Sc (1 at 3.34, 1 at 3.42 and 2 at 3.66 Å)", "Sc2": "7 Ga at 2.83 to 2.99 Å and 6 Sc at 3.29 to 3.65 Å", "Sc3": "6 Ga (2 at 2.85, 2 at 2.87 and 2 at 2.96 Å), 2 Cu at 3.00 Å and 6 Sc at 3.29 to 3.66 Å", "Cu": "4 Ga (2 at 2.39, 1 at 2.47 and 1 at 2.62 Å) and 6 Sc at 2.90 to 3.05 Å", "Ga1": "3 Cu (2 at 2.39 and 1 at 2.62 Å), 1 Ga at 2.56 Å and 6 Sc at 2.87 to 3.10 Å", "Ga2": "2 Ga at 2.50 and 2.55 Å (100° apart) and 7 Sc at 2.83 to 2.99 Å", "Ga3": "1 Cu at 2.47 Å, 1 Ga at 2.55 Å and 7 Sc at 2.84 to 2.96 Å"}, "shortest_distances_of_other_pairs_Å": {"Cu–Cu": 3.49}, "lowest_mixture_of_other_formulas": [{"formula": "ScGa", "space_group": "Cmcm", "share_of_atoms": 0.571, "formation_energy_eV_per_atom": -0.683, "structure_is_from": "the Materials Project"}, {"formula": "ScCuGa", "space_group": "Imm2", "share_of_atoms": 0.429, "formation_energy_eV_per_atom": -0.561, "structure_is_from": "Alexandria"}], "energy_above_that_mixture_meV_per_atom": 11}, "structure": {"cell": {"a": 10.003, "b": 4.116, "c": 13.31, "beta": 109.62}, "sites": [["Sc", "4i", 0.0359, 0, 0.3832], ["Sc", "4i", 0.1008, 0, 0.9218], ["Sc", "4i", 0.2364, 0, 0.2266], ["Cu", "4i", 0.2557, 0, 0.6074], ["Ga", "4i", 0.365, 0, 0.4542], ["Ga", "4i", 0.3845, 0, 0.9244], ["Ga", "4i", 0.4733, 0, 0.7659]], "relaxed_in": "r²SCAN", "before_relaxation": {"source": "a calculated one from the Alexandria database", "space_group": "C2/m", "cell": {"a": 10.088, "b": 4.137, "c": 13.376, "beta": 109.48}, "sites": [["Sc", "4i", 0.0341, 0, 0.3826], ["Sc", "4i", 0.1016, 0, 0.9221], ["Sc", "4i", 0.2358, 0, 0.2256], ["Cu", "4i", 0.257, 0, 0.6081], ["Ga", "4i", 0.3653, 0, 0.454], ["Ga", "4i", 0.3834, 0, 0.9246], ["Ga", "4i", 0.4752, 0, 0.7664]]}}, "notes_on_the_results": {"notes": ["The relaxed crystal is itself among the listed phases, one from Alexandria.", "No lower state came from starting with parallel or opposed spins."]}, "run_times": {"relaxation_and_ground_state": ["The learned potential PET-MAD, first guess at the structure, which DFT may not use (14 atoms): 16 s on 4 vCPUs (Intel Xeon).", "r²SCAN single point, 2 runs (14 atoms): 21 s (144 k-points, light settings) and 37 s (36 k-points, spin-polarised) on 4 vCPUs (Intel Xeon).", "r²SCAN single point, 11 runs (14 atoms): from 9 s to 34 s (both of those: 144 k-points, spin-polarised, light settings) on 16 vCPUs, summing to 3.6 min.", "r²SCAN relaxation (14 atoms, 144 k-points, 5 steps): 22 s on 16 vCPUs (Intel Xeon).", "r²SCAN single point with band energies (14 atoms, 200 k-points, bands at 253 k-points): 18 s on 16 vCPUs (AMD EPYC).", "Together these used 73 vCPU-minutes."]}}